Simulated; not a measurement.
{"formula": "AgInTeSe", "space_group": "Cc", "property": "point defect", "of": {"defect": "N on Se's site"}, "method": {"name": "r²SCAN+rVV10 supercell at one k-point, searched from several starting structures in PBEsol, corrected for its size, and set against HSE06's band edges", "program": "VASP 6.6.1, with our DFT code for the band edges and the permittivity, and pydefect 0.10.1 for the correction", "known_error": "Twenty-four acceptors' levels were 0.26 eV from measured ones on average, and mostly too deep; formation energies were 0.5 eV off for Schottky and Frenkel pairs, nearly all in halides, and a like calculation of neutral oxygen vacancies was 0.8 eV off."}, "notes": ["Charges from +1 to −1 were calculated, in a supercell of 48 atoms whose images lie 11.7 Å apart. There, at one mean-value k-point, away from Γ, VASP relaxed nine defect structures with PBEsol, and then, with r²SCAN+rVV10, the best at each charge that the defect held. A relaxation stops, often at its first step in the second functional, once it is predicted to gain under 4 meV more in the first or 8 meV in the second, and that gain is counted. One that runs out of steps may have up to 50 meV left. The size correction (after Kumagai and Oba) uses a static permittivity of 10.3 to 11.2 by axis, from our DFT code's perturbation theory with r²SCAN. That functional gives this crystal a direct gap of only 0.48 eV, so the permittivity is a rough one, from a coarse k-mesh that avoids the points of high symmetry.", "N₂ is taken as no richer than at 1000 K and 1 bar, and all else is at 0 K.", "Only the nearest neighbours are listed, so longer bonds may be left out.", "The remaining notes are on the crystal's structure and ground state.", "r²SCAN+rVV10 puts Cu's and Ag's filled d levels too high, so such a compound's gap is typically 0.6 to 1.1 eV too narrow, and can close.", "With spin–orbit coupling a gap in r²SCAN+rVV10 is usually too narrow, so it needn't be nearer the real one than the gap without."], "caution": "Some of these results are doubtful; see the notes after them.", "values": {"host_band_gap_eV": 0.92, "stable_charges": [0, -1], "transition_levels": [{"charges": "0/-1", "above_valence_band_eV": 0.04, "below_conduction_band_eV": 0.88, "kind": "shallow acceptor"}], "formation_energy_with_fermi_level_at_valence_band_top_eV": {"0": 3.59, "-1": 3.64}, "formation_energy_with_fermi_level_in_mid_gap_eV": 3.18, "growth_for_these_energies": {"favours_the_defect": "most", "chemical_potentials_from_elements_at_0_K_eV": {"N": -1.03, "Se": -0.59}, "in_equilibrium_with": ["the phases into which the crystal would decompose, in its place", "elemental Ag", "N₂ gas at 1000 K and 1 bar", "solid Ag₂Te from the Materials Project", "solid AgIn₃Se₅ (structure by analogy)", "solid AgInTe₂ from the Materials Project"]}}, "structure": {"cell": {"a": 8.888, "b": 8.899, "c": 7.527, "beta": 125.23}, "sites": [["Ag", "4a", 0, 0.1396, 0], ["In", "4a", 0.0198, 0.383, 0.4984], ["Te", "4a", 0.135, 0.1214, 0.7482], ["Se", "4a", 0.1362, 0.3796, 0.2495]], "relaxed_in": "r²SCAN+rVV10", "starting_structure": "a calculated one from the Open Quantum Materials Database"}, "ground_state": {"method": "r²SCAN+rVV10", "program": "our DFT code", "energy_above_hull_meV_per_atom": 7, "magnetic_order": "none"}, "notes_on_the_results": {"notes": ["Aligned by the mean electrostatic potential, HSE06's valence-band top lies 0.29 eV below r²SCAN+rVV10's, and its conduction-band bottom 0.20 eV above r²SCAN+rVV10's, whose gap is 0.43 eV with the supercell's settings. These values leave out spin–orbit coupling, which narrows the ground state's gap by 0.10 eV. Unless it is said below, a deep level stays put while those edges move, so its depth changes by that edge's shift.", "The level (0/−1) is shallow: no deeper state of its hole was found by a search that began in PBEsol, and a hydrogen-like model with a calculated band mass of 0.37 free-electron masses binds it by roughly 0.045 eV.", "At a charge of −1, it has 2 In at 2.10 Å and 2 Ag at 2.20 Å, where Se had 2 In at 2.61 Å and 2 Ag at 2.64 Å, and lies 0.3 Å off the site.", "These energies put the crystal 7 meV per atom above its competing phases of other formulas, which is within the functional's error, so it is taken as level with them, which narrows the chemical potentials' range or fixes them.", "With the Fermi level at the valence-band top, the formation energy is 5.42 eV at a charge of +1. By these runs that charge is never stable, and in a larger cell the defect may not keep it."]}, "run_times": {"this_property": ["Our DFT code, r²SCAN single point, 2 runs (8 atoms): 12 s (36 k-points) and 30 s (180 k-points) on 4 vCPUs (AMD EPYC).", "Our DFT code, r²SCAN single point with band energies (8 atoms, 100 k-points, bands at 146 k-points): 18 s on 16 vCPUs (AMD EPYC).", "Our DFT code, r²SCAN single point with band energies (8 atoms, 100 k-points, bands at 5 k-points): 19 s on 4 vCPUs (AMD EPYC).", "Our DFT code, HSE06 single point with band energies (8 atoms, 75 k-points, bands at 1 k-point): 2.7 min on 16 vCPUs (AMD EPYC).", "Our DFT code, HSE06 single point (8 atoms, 75 k-points): 2.3 min on 16 vCPUs (AMD EPYC).", "Our DFT code, r²SCAN single point with band energies (8 atoms, 75 k-points, bands at 4 k-points): 14 s on 4 vCPUs (AMD EPYC).", "Our DFT code, r²SCAN DFPT permittivity and Born charges with their ground state (8 atoms, 32 k-points): 2.3 min on 16 vCPUs (AMD EPYC).", "Our DFT code, r²SCAN DFPT Γ-point phonons with their ground state (8 atoms, 32 k-points): 12 min on 16 vCPUs (AMD EPYC).", "pydefect, finite-size charge corrections, 8 runs: 2 s each on 4 vCPUs (AMD EPYC), summing to 16 s.", "Its runs, timed or not, include those on the perfect crystal, and any on an element, but not those behind its hull of competing phases."]}}